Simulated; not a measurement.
{"formula": "C16H14MnN3O4", "space_group": "P-1", "property": "effective masses", "method": {"name": "r²SCAN+rVV10 without spin–orbit coupling or phonons, as the bare bands' conductivity masses, averaged over each edge's carriers at 300 K", "program": "The DFT code and BoltzTraP2 26.3.1"}, "notes": ["A carrier's mass is the harmonic mean over directions.", "The distance to the next band is the least at one k-point, among the states within 0.1 eV of the edge.", "A density-of-states mass gives the effective density of states at 300 K, and can lie under the conductivity mass where a band isn't parabolic.", "Values are capped at 50 mₑ. A heavier mass is only rough, and the interpolation's noise can make it far too light.", "Coordinates of k are in the reciprocal axes of the conventional cell.", "The remaining notes are on the crystal's structure and ground state.", "In a crystal of molecules, the gap in r²SCAN+rVV10 was typically 35 to 45% narrower than by G₀W₀ in our tests."], "values": {"electron_mass_mₑ": 12, "electron_masses_by_direction_mₑ": {"at 2° from a": 5.8, "at 6° from b": 16, "at 3° from the normal to the ab plane": "over 50"}, "electron_density_of_states_mass_mₑ": 7.0, "effective_density_of_conduction_states_at_300_K_per_cm3": 4.6e+20, "conduction_bottom_at": "zone-boundary point k = (0.5, 0, −0.5)", "distance_to_the_next_conduction_band_eV": 0.03, "hole_mass_mₑ": 14, "hole_masses_by_direction_mₑ": {"along a": 4.8, "at 14° from the normal to the ab plane": "over 50", "at 5° from the normal to the ac plane": "over 50"}, "hole_density_of_states_mass_mₑ": 12, "effective_density_of_valence_states_at_300_K_per_cm3": 9.8e+20, "valence_top_at": "zone-boundary point k = (0.5, 0.5, −0.5)", "distance_to_the_next_valence_band_eV": 0.01}, "structure": {"cell": {"a": 7.115, "b": 8.969, "c": 12.779, "alpha": 107.67, "beta": 104.1, "gamma": 92.86}, "sites": [["N", "2i", 0.0128, 0.222, 0.1468], ["N", "2i", 0.1469, 0.4404, 0.3636], ["N", "2i", 0.1536, 0.6684, 0.4938], ["H", "2i", 0.0024, 0.6019, 0.1571], ["H", "2i", 0.0159, 0.7919, 0.3821], ["H", "2i", 0.0258, 0.6679, 0.9792], ["H", "2i", 0.15, 0.7472, 0.5719], ["H", "2i", 0.1834, 0.5291, 0.8367], ["H", "2i", 0.2066, 0.3817, 0.1225], ["H", "2i", 0.2241, 0.8656, 0.9929], ["H", "2i", 0.2674, 0.4764, 0.5419], ["H", "2i", 0.2592, 0.0786, 0.6385], ["H", "2i", 0.3753, 0.1381, 0.0474], ["H", "2i", 0.3692, 0.3884, 0.7137], ["H", "2i", 0.4048, 0.6841, 0.2661], ["H", "2i", 0.4574, 0.5392, 0.1513], ["H", "2i", 0.4806, 0.651, 0.0093], ["Mn", "2i", 0.1902, 0.2092, 0.2936], ["C", "2i", 0.0242, 0.501, 0.817], ["C", "2i", 0.0499, 0.3575, 0.1112], ["C", "2i", 0.0624, 0.5418, 0.3089], ["C", "2i", 0.0664, 0.6837, 0.3904], ["C", "2i", 0.1421, 0.8768, 0.912], ["C", "2i", 0.2001, 0.5215, 0.4747], ["C", "2i", 0.2063, 0.0063, 0.2283], ["C", "2i", 0.1844, 0.9796, 0.7583], ["C", "2i", 0.2198, 0.9982, 0.8766], ["C", "2i", 0.281, 0.0945, 0.7285], ["C", "2i", 0.3282, 0.1932, 0.4262], ["C", "2i", 0.3451, 0.1291, 0.9581], ["C", "2i", 0.4125, 0.2688, 0.2695], ["C", "2i", 0.3948, 0.229, 0.8105], ["C", "2i", 0.4271, 0.2457, 0.9265], ["C", "2i", 0.4806, 0.3555, 0.7752], ["O", "2i", 0.0676, 0.8593, 0.6787], ["O", "2i", 0.2122, 0.8735, 0.1877], ["O", "2i", 0.4197, 0.175, 0.5081], ["O", "2i", 0.4381, 0.6952, 0.7434]], "relaxed_in": "r²SCAN+rVV10", "starting_structure": "a measured one from the Crystallography Open Database"}, "ground_state": {"method": "r²SCAN+rVV10", "program": "dft", "energy_above_hull_meV_per_atom": 228, "magnetic_order": "none"}, "notes_on_the_results": {"notes": ["Electrons, whose edge lies at the zone-boundary point k = (0.5, 0, −0.5): 5.75 mₑ at 2° from a, 16.3 at 6° from b and 100 at 3° from the normal to the ab plane, with a harmonic mean of 12.2. Their density-of-states mass, with all bands and valleys, is 6.99 mₑ. At the edge's own wavevector, the next band lies 0.16 eV higher. Among the states within 0.1 eV of the edge, that vertical distance falls to about 0.03 eV.", "The valence band comes within 0.02 eV of its top at the zone-boundary point k = (0.5, 0, −0.5) too.", "Holes, whose edge lies at the zone-boundary point k = (0.5, 0.5, −0.5): 4.75 mₑ along a, 110 at 14° from the normal to the ab plane and 470 at 5° from the normal to the ac plane, with a harmonic mean of 13.5. Their band comes within 0.02 eV of that edge at the zone-boundary point k = (0.5, 0, −0.5), where the gap counts as direct. Their density-of-states mass, with all bands and valleys, is 11.5 mₑ. At the edge's own wavevector, the next band lies 0.04 eV lower. Among the states within 0.1 eV of the edge, that vertical distance falls to about 0.01 eV.", "The remaining notes are on the crystal's structure and ground state.", "Its volume ends 6% smaller than in the measured structure from which it began. The calculation leaves out thermal and zero-point expansion."], "on_the_method": {"known_error": "We have no test on crystals of molecules or on bands as narrow as its electrons' and holes', whose masses depend strongly on the functional, and whose real carriers often hop as small polarons."}}, "run_times": {"this_property": ["r²SCAN+rVV10 single point with band energies, 5 runs (76 atoms, 18 k-points): from 13 s (bands at 1 k-point) to 3.2 min (bands at 320 k-points) on 16 vCPUs, summing to 5.3 min.", "BoltzTraP2, band interpolation and Boltzmann transport (76 atoms, 6 bands, 203 irreducible k-points): 3 s on 4 vCPUs (AMD EPYC).", "Together these used 85 vCPU-minutes."]}}